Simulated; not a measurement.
{"material": "amorphous B₆₈C₃₂ at 1.972 g/cm³", "family": "covalent amorphous films", "design": {"base": "B", "second": "C", "second_percent": 32, "third": null, "third_percent": 0, "fourth": null, "fourth_percent": 0, "packing": 72}, "nominal_atomic_percent": {"B": 68.0, "C": 32.0}, "method": "One cell of this glass, which learned potentials quenched from the melt and DFT then relaxed. One cell's values scatter about the glass's. Springs hindered gas molecules from forming while it was hot, and where there is Si they also hinder any O from bonding to C or H. The density is an input. So fast a quench leaves far more dangling bonds than a real film has, and the composition may really crystallise or unmix. VASP then calculated the cells in r²SCAN+rVV10 at one k-point, without spin. A cell counts as relaxed if no force is over 0.15 eV/Å. A learned potential proposes how the ions follow a strain or a field, and directions in which it slides are pinned. That can leave one cell's modulus a fifth too high. The moduli are Voigt's averages, an upper bound. Neighbours are counted within 0.4 Å of the sum of their covalent radii but not across four-membered rings, and their means are over the atoms other than hydrogen. The mean bond length averages each kind of bond's median, and leaves out bonds to hydrogen. The formation energy is from the elements' crystals and molecules, whose runs had their own cutoff and k-meshes, with no correction. The electrons' responses are plain r²SCAN's. The spectrum is of independent electrons on a finer mesh, with the empty bands raised by HSE06's shift. The index is at 633 nm, from ε∞ in a finite field, with that spectrum's dispersion. A defect's absorption can pull a cell's index below √ε∞.", "check_against_measurements": {"summary": "Against measurements on deposited films, at their measured densities, this method's mean error, and its root-mean-square error in a change, were: Young's modulus 15% high and 31% (9 cases, and 4 with no value); index 31% high and 76% (10 cases, and 7 with no value); dielectric constant κ 4% low and 23% (13 cases, and 1 with no value). Over amorphous materials of all sorts, they were 1% high and 2% for 50 bond lengths, and 1% high and 13% for 53 coordination numbers. The index did no better than predicting no change. No formation energy or thermal conductivity was compared.", "properties": {"Young's modulus": {"bar": "missed, with an error in a change of 31%, against a bar of 22% and 143% for predicting no change", "least_change_taken_as_resolved": "37%"}, "dielectric constant κ": {"bar": "missed, with an error in a change of 23%, against a bar of 15% and 40% for predicting no change", "least_change_taken_as_resolved": "27%"}, "mean bond length": {"bar": "missed, with an error in a change of 2.7% among films, against a bar of 2% and 22% for predicting no change", "least_change_taken_as_resolved": "4%"}, "mean coordination number": {"bar": "missed, with an error in a change of 13% (15% among films), against a bar of 10% and 69% for predicting no change", "least_change_taken_as_resolved": "17%"}}, "failed": {"refractive index": "an error in a change of 76%, against a bar of 3.5% and 18% for predicting no change"}}, "atoms_in_the_cell": {"B": 68, "C": 32}, "density_g_per_cm3": 1.972, "youngs_modulus_gpa": 254.149, "mean_coordination": 4.4, "mean_bond_length_angstrom": 1.685, "formation_energy_ev_per_atom": 0.32, "pressure_gpa": -5.382, "bulk_modulus_gpa": 150.513, "shear_modulus_gpa": 104.281, "hse06_gap_between_levels_at_gamma_ev": 0.751, "failures": ["It gave no response to a field. Its Born charges missed their sum rule by over 0.1 e an atom, as a stalled run's can, and it is left out."], "structure_from_the_learned_potential": {"cubic_cell_side_angstrom": 9.805, "positions_angstrom": {"B": [[0.401, 8.397, 0.73], [1.224, 4.411, 8.903], [9.067, 9.552, 2.496], [0.313, 4.453, 0.443], [5.07, 9.338, 2.199], [3.526, 5.447, 9.798], [7.699, 4.095, 3.954], [5.873, 3.933, 0.11], [2.089, 3.077, 4.884], [5.12, 7.746, 5.987], [1.562, 6.735, 7.162], [3.172, 1.514, 2.509], [9.643, 8.995, 4.12], [1.547, 8.643, 5.312], [0.786, 6.238, 8.655], [0.829, 3.458, 7.492], [2.779, 5.485, 6.814], [4.604, 1.549, 3.741], [5.158, 3.442, 3.4], [8.909, 6.711, 8.493], [3.74, 8.217, 3.856], [2.011, 2.466, 6.572], [5.2, 3.241, 6.329], [9.781, 0.634, 8.302], [9.306, 6.778, 3.754], [8.182, 2.046, 0.39], [3.463, 2.946, 3.765], [3.791, 4.112, 1.927], [5.79, 5.931, 6.182], [2.824, 6.704, 5.657], [5.738, 2.107, 2.011], [0.693, 0.984, 2.148], [9.291, 1.937, 5.415], [7.431, 2.766, 7.667], [7.032, 7.387, 2.199], [2.503, 8.767, 2.185], [9.009, 5.438, 2.332], [2.376, 5.657, 8.519], [0.818, 4.382, 4.726], [0.749, 5.468, 3.448], [8.599, 3.758, 0.611], [6.835, 6.449, 7.522], [1.195, 1.572, 5.282], [7.526, 4.677, 9.489], [0.41, 2.749, 4.161], [6.271, 9.123, 4.167], [1.858, 6.101, 1.879], [1.249, 3.447, 2.181], [1.343, 7.092, 3.375], [1.377, 0.237, 4.207], [9.761, 7.405, 6.291], [0.416, 8.793, 8.033], [0.021, 4.617, 6.412], [3.505, 2.973, 6.218], [6.487, 4.801, 1.738], [4.217, 6.372, 6.466], [6.217, 5.824, 0.119], [0.369, 1.764, 7.012], [8.991, 3.696, 5.057], [6.168, 0.949, 5.927], [4.171, 5.608, 7.998], [8.947, 3.064, 6.788], [1.801, 4.192, 6.166], [9.728, 7.945, 2.542], [4.446, 6.727, 1.854], [8.521, 0.583, 4.838], [7.322, 1.621, 2.03], [7.612, 8.234, 5.616]], "C": [[4.988, 0.529, 4.937], [6.576, 8.923, 2.569], [8.968, 7.733, 4.996], [0.736, 4.984, 1.87], [5.8, 4.517, 5.632], [1.198, 8.278, 6.786], [8.51, 2.737, 2.006], [0.031, 0.126, 0.968], [4.901, 5.003, 9.2], [0.121, 7.687, 9.165], [2.05, 0.387, 2.75], [3.986, 8.224, 2.276], [2.413, 7.573, 4.486], [0.131, 2.416, 2.542], [7.478, 6.055, 8.79], [5.992, 6.358, 1.666], [9.757, 6.086, 7.15], [8.52, 6.91, 2.358], [9.231, 0.963, 9.74], [7.28, 3.118, 9.28], [7.261, 9.725, 5.306], [4.799, 8.847, 4.843], [3.337, 5.642, 1.566], [6.569, 7.409, 6.415], [7.929, 4.258, 2.321], [5.33, 3.647, 1.711], [7.601, 0.166, 2.396], [6.192, 4.14, 4.338], [4.652, 1.026, 2.186], [6.27, 2.21, 6.816], [1.407, 7.678, 1.83], [2.739, 3.033, 2.239]]}}, "structure_relaxed_by_dft": {"cubic_cell_side_angstrom": 9.805, "positions_angstrom": {"B": [[0.43, 8.372, 0.703], [1.238, 4.429, 8.913], [9.079, 9.511, 2.363], [0.304, 4.462, 0.444], [5.098, 9.346, 2.258], [3.533, 5.442, 9.803], [7.677, 4.092, 4.008], [5.854, 3.925, 0.137], [2.104, 3.065, 4.871], [5.106, 7.783, 6.038], [1.489, 6.741, 7.087], [3.163, 1.55, 2.524], [9.631, 9.017, 4.058], [1.48, 8.802, 5.314], [0.774, 6.19, 8.588], [0.887, 3.486, 7.495], [2.744, 5.515, 6.737], [4.447, 1.462, 3.816], [5.144, 3.627, 3.422], [8.914, 6.655, 8.522], [3.74, 8.236, 3.861], [2.066, 2.483, 6.561], [5.24, 3.196, 6.335], [0.023, 0.646, 8.292], [9.272, 6.768, 3.736], [8.095, 1.947, 0.387], [3.504, 2.946, 3.784], [3.793, 4.138, 1.922], [5.708, 5.963, 6.225], [2.747, 6.893, 5.784], [5.745, 2.125, 1.976], [0.693, 1.0, 2.103], [9.337, 1.863, 5.466], [7.486, 2.743, 7.643], [7.049, 7.373, 2.208], [2.501, 8.773, 2.159], [9.02, 5.42, 2.317], [2.411, 5.69, 8.5], [0.829, 4.343, 4.695], [0.797, 5.489, 3.457], [8.626, 3.623, 0.476], [6.84, 6.549, 7.595], [1.26, 1.548, 5.33], [7.499, 4.633, 9.475], [0.438, 2.677, 4.155], [6.304, 9.125, 4.186], [1.866, 6.091, 1.93], [1.258, 3.448, 2.145], [1.387, 7.091, 3.391], [1.378, 0.252, 4.138], [9.711, 7.38, 6.247], [0.374, 8.772, 8.03], [0.038, 4.581, 6.366], [3.568, 2.86, 6.133], [6.524, 4.804, 1.755], [4.177, 6.467, 6.539], [6.207, 5.814, 0.124], [0.459, 1.778, 7.053], [8.996, 3.616, 5.054], [6.114, 0.947, 5.966], [4.125, 5.621, 8.076], [9.004, 3.04, 6.825], [1.823, 4.215, 6.139], [9.729, 7.941, 2.496], [4.464, 6.737, 1.853], [8.542, 0.505, 4.915], [7.33, 1.605, 1.977], [7.582, 8.204, 5.578]], "C": [[4.91, 0.514, 4.977], [6.592, 8.916, 2.628], [8.917, 7.729, 4.954], [0.724, 4.973, 1.865], [5.764, 4.527, 5.71], [1.109, 8.302, 6.743], [8.51, 2.767, 2.01], [0.072, 0.113, 0.881], [4.902, 4.945, 9.205], [0.098, 7.679, 9.144], [2.046, 0.417, 2.692], [4.006, 8.248, 2.292], [2.4, 7.695, 4.508], [0.129, 2.405, 2.528], [7.472, 6.008, 8.79], [6.002, 6.372, 1.649], [9.743, 6.059, 7.082], [8.521, 6.897, 2.356], [9.226, 0.929, 9.709], [7.284, 3.07, 9.262], [7.223, 9.73, 5.339], [4.789, 8.843, 4.857], [3.353, 5.656, 1.574], [6.554, 7.452, 6.479], [7.943, 4.244, 2.358], [5.357, 3.664, 1.777], [7.63, 0.16, 2.339], [6.197, 4.234, 4.386], [4.704, 1.033, 2.289], [6.268, 2.17, 6.848], [1.427, 7.682, 1.82], [2.762, 3.055, 2.206]]}}, "run_times": ["melt and quenches on learned NEPs in LAMMPS, and an anneal on PET-MAD-S 1.6, 6 runs (100 atoms): 4,800 to 5,714 s each on 4 vCPUs (AMD EPYC).", "r²SCAN+rVV10 relaxation in VASP, 6 runs (100 atoms): 348 to 1,234 s each on 16 vCPUs (AMD EPYC, Intel Xeon).", "r²SCAN response to a field in VASP, with no result, 2 runs: 40 to 2,591 s each on 16 vCPUs (AMD EPYC, Intel Xeon).", "r²SCAN+rVV10 elastic constants in VASP, 5 runs (100 atoms): 607 to 1,319 s each on 16 vCPUs (AMD EPYC, Intel Xeon).", "HSE06 levels in VASP, 4 runs (100 atoms): 48 to 75 s each on 16 vCPUs (AMD EPYC, Intel Xeon).", "r²SCAN optical spectrum in VASP, 4 runs (100 atoms): 178 to 527 s each on 16 vCPUs (AMD EPYC, Intel Xeon).", "r²SCAN response to a field in VASP, 2 runs (100 atoms): 944 to 1,888 s each on 16 vCPUs (AMD EPYC).", "a step, with no result, 2 runs: 346 to 5,415 s each on 16 vCPUs (AMD EPYC).", "r²SCAN+rVV10 elastic constants in VASP, with no result: 329 s on 16 vCPUs (AMD EPYC)."]}